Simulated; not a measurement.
{"formula": "Zn6Al", "space_group": "P4/nbm", "property": "orbital make-up of the electronic states", "method": {"name": "r²SCAN, with Löwdin's projections of the states", "program": "our DFT code", "known_error": "In our tests on 61 crystals, our DFT code and VASP agreed within 0.05 eV on a centre and 1 point on a share nine times in ten, but another choice of orbitals often changes a share by 10 to 60% of itself, and typically moves a centre by 0.1 eV, or by 0.3 for an early metal's d and 0.7 for a metal's p."}, "notes": ["Our DFT code projects the states on free atoms' orbitals, made orthogonal by Löwdin's method, and our own script averages over energy, so counts and shares are approximate.", "A shell's centre is the mean energy of the middle 80% of its filled states, over all its element's atoms, and its marks are the means around their 10% and 90% points. Its count includes its share of the bonds, so a formally empty shell has one too.", "In our tests against measurement (in arXiv:1505.05245 and arXiv:2007.11150), r²SCAN put the d states of Zn and Cd 1.6 to 3.2 eV too high.", "Energies are from the Fermi level, and states are counted down to −17 eV. A shell may have gaps between its marks, so its centre is a mean and needn't be a level. Weight in a distant band can pull a mark far out, and the centre too.", "Densities of states are of both spins, and are converged to about 5%, except beside narrow peaks and in dips. Those at the Fermi level are averaged over about 0.1 eV, so beside a steep edge they take in its tail."], "caution": "Some of these results are doubtful; see the notes after them.", "structure": {"origin_choice": 2, "cell": {"a": 5.152, "c": 8.201}, "sites": [["Zn", "4g", 0.25, 0.25, 0.1464], ["Zn", "8m", 0.0772, 0.9228, 0.3602], ["Al", "2c", 0.75, 0.25, 0]], "relaxed_in": "r²SCAN", "starting_structure": "a calculated one from the Alexandria database"}, "values": {"filled_shells": {"Zn 3d": {"electrons_per_atom": 10.0, "centre_eV": -7.9, "lower_mark_eV": -8.5, "upper_mark_eV": -7.3}, "Al 3p": {"electrons_per_atom": 2.8, "centre_eV": -3.91, "lower_mark_eV": -8.4, "upper_mark_eV": -0.7}}, "states_at_the_fermi_level_per_eV_per_atom": 0.23, "mean_states_per_eV_per_atom_in_ranges_from_the_fermi_level": {"−1.5 to 0 eV": 0.29, "−0.3 to 0 eV": 0.25, "0 to 0.3 eV": 0.25, "0 to 1.5 eV": 0.31}, "shares_at_the_fermi_level_percent": {"Al 3p": 21, "Zn 3d": 2, "the rest": 77}, "states_at_the_fermi_level_per_eV_per_atom_of_its_element": {"Zn 3d": 0.006, "Al 3p": 0.34}}, "ground_state": {"method": "r²SCAN", "program": "our DFT code", "energy_above_hull_meV_per_atom": 122, "magnetic_order": "none"}, "notes_on_the_results": {"notes": ["Within 1.5 eV of the Fermi level the density of states, per eV and atom and averaged over about 0.1 eV, is highest (0.35) at +1.35 eV. Within 1.5 eV of the Fermi level it is lowest (0.23) at the Fermi level.", "The rest of the states lies in shells that aren't named, such as most elements' outer s, or in no orbital, as between the atoms. At the Fermi level it is so large that the named shells are a poor description. Most metals' empty p shells aren't projected on, so their neighbours' counts and shares take in part of that weight."]}, "run_times": {"this_property": ["Our DFT code, r²SCAN single point with density of states (14 atoms, 245 k-points, 1,352-point k-mesh for the density of states): 28 s on 16 vCPUs (Intel Xeon)."]}}